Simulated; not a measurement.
{"formula": "NH4Be2(BO3)F2", "space_group": "R3", "property": "lattice thermal conductivity", "of": {"temperature_K": 600}, "method": {"name": "the phonons' Boltzmann equation with three-phonon, four-phonon and isotope scattering, and wave-like tunnelling between branches, on forces from r²SCAN+rVV10", "program": "The DFT code, phono3py 4.13 and FourPhonon 1.3, with our own scripts for the force constants", "known_error": "In our tests near 300 K, some in PBEsol, crystals that were too anharmonic for this method or had imaginary modes came out at 0.3 to 4 times the measured value."}, "notes": ["The crystal is taken as perfectly ordered, and any mixing of its elements on one kind of site, as in a solid solution, would usually lower the conductivity, and greatly if their masses differ widely.", "An element's sites are numbered in the order in which the structure lists them.", "Wavevectors q are in the reciprocal axes of the conventional cell.", "The remaining notes are on the crystal's structure and ground state.", "The gap in r²SCAN+rVV10 is typically 20 to 30% too narrow, by our tests."], "caution": "Some of these results are doubtful; see the notes after them.", "structure": {"cell": {"a": 4.439, "c": 18.847}, "sites": [["N", "3a", 0, 0, 0], ["H", "3a", 0, 0, 0.0538], ["H", "9b", 0.08, 0.5424, 0.6493], ["Be", "3a", 0, 0, 0.1939], ["Be", "3a", 0, 0, 0.8011], ["B", "3a", 0, 0, 0.4986], ["O", "9b", 0.025, 0.6679, 0.1653], ["F", "3a", 0, 0, 0.2762], ["F", "3a", 0, 0, 0.7213]], "relaxed_in": "r²SCAN+rVV10", "starting_structure": "a calculated one from the Open Quantum Materials Database"}, "values": {"conductivity_W_per_m_K": null}, "ground_state": {"method": "r²SCAN+rVV10", "program": "dft", "energy_above_hull_meV_per_atom": 0, "magnetic_order": "none"}, "notes_on_the_results": {"notes": ["The conductivity isn't settled, since the calculation gives its phonons a mean width of 59.8% of their frequencies, counting none as over 100%, which is too wide for the method, whose limit is 8%. That width may be the method's error, since the crystal has stiff bonds, with phonons up to 3560 cm⁻¹, and where such bonds swing, as in a molecular ion, this method can overstate four-phonon scattering. Without four-phonon scattering, whose calculated rates are unsure once they are so high, the mean width would be 6.8%. The fitted force constants give no imaginary phonon.", "Much of the heat would pass by tunnelling between modes, which this method overestimates in a crystal of weakly bound layers, chains or molecules. The solution itself came to 2.96 W/(m K), as a mean over directions. That and the figures below may be far off, and count as no values. In our tests, crystals that were too anharmonic mostly came out at 0.4 to 0.9 times their measured conductivities, but CuI at 4 times. The force constants were fitted to the forces in 108 randomly displaced supercells, with Born charges found by perturbation theory with r²SCAN.", "By direction, the solution came to 3.11 W/(m K) in the plane of a and b, and 2.68 along c. The lowest isn't settled, since much of it is tunnelling between modes, which this method overestimates across weakly bound layers or chains.", "The heat capacity is 3.54 MJ/(m³ K). In displacements as large as classical thermal motion's, the cubic forces are 21% of the harmonic ones. The strongest bonds set that figure, which says little of a loosely held atom. Over all the modes, most of which carry little heat, the phonons' widths are on average 59.8% of their frequencies, and would be 6.8% without four-phonon scattering. Four-phonon collisions make 55% of the scattering of those that carry the heat.", "Half of the heat is carried by phonons below 546 cm⁻¹, and nine tenths below 868, in a spectrum that reaches 3560 and whose widest gap runs from 1732 to 3268. Half is carried by free paths of over 0.98 nm, in modes that hold 2.3% of the heat capacity. Half is carried by phonons that are faster than 4.3 km/s, and half by those that live longer than 0.23 ps. These medians follow whichever modes still carry the heat, so more scattering can raise them.", "By frequency, in steps of 200 cm⁻¹ from zero, the shares of the heat are 30, 1, 45, 12, 7 and 3%, with 2% above 1200. By branch, counted from the lowest at each wavevector, the first 6 carry 7, 9, 7, 4, 3 and 0%, and the other 33 together 70%.", "These are the 8 modes with the largest shares of the heat on this mesh of 729 wavevectors, each with its number of equivalent wavevectors, its frequency, speed and lifetime, and their joint share: branch 3 at q = (0, 0, 1/3), ×2, 24 cm⁻¹, 4.0 km/s, 5.3 ps, 2.5%; branch 2 at q = (1/9, 0, 0), ×6, 55 cm⁻¹, 4.3 km/s, 0.79 ps, 2.2%; branch 2 at q = (0, 0, 1/3), ×2, 20 cm⁻¹, 3.7 km/s, 5.0 ps, 2.0%; branch 2 at q = (1/9, 0, 1/3), ×6, 53 cm⁻¹, 4.0 km/s, 0.82 ps, 1.6%; branch 1 at q = (0, 0, 1/3), ×2, 19 cm⁻¹, 2.7 km/s, 7.5 ps, 1.6%; branch 1 at q = (1/9, 0, 0), ×6, 30 cm⁻¹, 3.2 km/s, 0.81 ps, 1.3%; branch 1 at q = (0, 1/9, 1/3), ×6, 35 cm⁻¹, 2.7 km/s, 0.98 ps, 0.9%; branch 2 at q = (0, 1/9, 1/3), ×6, 61 cm⁻¹, 3.9 km/s, 0.46 ps, 0.9%. The modes nearest Γ also stand for the longer waves that the mesh misses, so their shares, and those of the lowest frequencies, depend on the mesh. The four-phonon rates are sampled at random, so the lifetime and share of a mode that is scattered mostly that way can be far off.", "It would be 46% higher without four-phonon scattering, the same with one isotope of each element, and the same by relaxation times, which treat every collision as resisting the flow. Tunnelling between modes gives 86% of it, or 2.5 W/(m K), which is left out of the shares of the heat above. In grains of 100 nm, whose walls scatter every phonon, it is 2.95 W/(m K), or 100% as much. Of the heat in those grains, tunnelling aside, half is carried below 547 cm⁻¹ and nine tenths below 869, and the lowest three branches carry 22%. Tunnelling isn't calculated again for the mean values without four-phonon scattering, with one isotope of each element and in grains, but is held at 2.5 W/(m K).", "By the fitted force constants, the lowest optical mode at Γ is 95 cm⁻¹, with 44% of its kinetic energy on O, 33% on F (17% on F2 and 16% on F1) and 12% on N; and the lowest mode of the waves that double the cell, at q = (0, 0, 3/2), is 53 cm⁻¹, moving the atoms mostly perpendicular to c, with 61% of its kinetic energy on O, 14% on Be, 11% on B and 11% on F.", "At 600 K its phonons are strongly damped. Heat then also shifts their frequencies, which is left out, and can change the value by a third or more. The widths and the four-phonon share may be too high, and the conductivity too low, since the crystal has stiff bonds, with phonons up to 3560 cm⁻¹, and where such bonds swing, as in a molecular ion, this method can overstate four-phonon scattering. Hydrogen's zero-point motion is large, and its effect on the force constants is left out. In our test, r²SCAN gave LiH 1.5 times its measured conductivity, and NaH 3 times a pressed pellet's.", "A separate calculation of its harmonic spectrum, by frozen waves, found no imaginary mode at its own wavevectors."]}, "run_times": {"this_property": ["Drawing of randomly displaced supercells: 3 s on 4 vCPUs (AMD EPYC).", "r²SCAN+rVV10 single point, 64 runs: from 5 s (65 atoms, 6 k-points) to 12 s (65 atoms, 2×2×2 k-mesh) on 16 vCPUs, summing to 8.2 min.", "r²SCAN+rVV10 single point, 48 runs: from 7 s (39 atoms, 12 k-points) to 13 s (52 atoms, 2×2×2 k-mesh) on 4 vCPUs (AMD EPYC), summing to 8.3 min.", "r²SCAN DFPT permittivity and Born charges with their ground state (13 atoms, 81 k-points, further k-points of its own for the field's response): 9 s on 16 vCPUs (AMD EPYC).", "phono3py and FourPhonon, phonon Boltzmann transport with three-phonon scattering and randomly sampled four-phonon processes, after a fit of force constants to given forces (13 atoms, 729 three-phonon q-points): 5.3 min on 16 vCPUs (Intel Xeon).", "Together these used 4.2 vCPU-hours."]}}